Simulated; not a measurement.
{"material": "CuPd(110) on Al-ended Ti₂AlC(0001) (211 MAX structure)", "family": "metal films on ceramics with which they would react", "design": {"metal": "CuPd(110)", "substrate": "Ti2AlC(0001):Al"}, "interface": "CuPd(110) on Al-ended Ti₂AlC(0001) (211 MAX structure)", "metal_structure": "caesium chloride", "model": "A clean film on a clean face, at 0 K. It is strained to a common cell with at least six of its atoms to a layer, and never to a smaller one or a multiple of that, even where the two lattices match, so it usually meets the face at many different sites. The work of adhesion is the work to part them, or twice the metal's surface energy if that is less. The contact angle follows from it by the Young–Dupré equation.", "method": "r²SCAN+rVV10 with PAW at 450 eV, in the DFT code. The learned potential PET-MAD searched for the face's reconstruction and the film's placing, and DFT relaxed the lowest that it found, with the ceramic's lower half held and the film's outer layers rigid. There is no dipole correction. Each material's crystal and surface energy, and an insulator's band edges, were calculated once beforehand, and aren't among this design's timed runs.", "check_against_measurements": {"summary": "This method failed its check. On 45 pairs that would react, changes in the work of adhesion were 1.3 J/m² from those of liquid drops, mostly read at second hand, where 0.45 was allowed and predicting none gives 0.94. Under half of the large changes had the right sign. The drops' works were divided by 0.78, for temperature. A real drop lies on the products of its reaction, while this film lies on the unreacted crystal. The angle was not scored, and the height and any barrier are unchecked.", "properties": {}}, "known_limit": "The work to part is the strained film's, while the metal's surface energy is the unstrained one. The contact angle, the cap on the work of adhesion and any interface energy therefore mix the two, and may be biased where the strain changes the film's area by over 5%, as it does in this cell. The size of that bias wasn't calculated.", "warnings": ["This face's ending names its highest atoms, or an ionic crystal's highest cation, which needn't make up its whole outer plane.", "The film is perfectly ordered, and none of its elements is let gather at a face. Its contact angle is only formal."], "work_of_adhesion_J_per_m2": 3.9, "work_to_part_J_per_m2": 4.01, "work_to_part_before_sides_relax_J_per_m2": 4.37, "work_to_part_by_PET_MAD_J_per_m2": 3.63, "given_back_as_sides_relax_J_per_m2": {"film": 0.19, "ceramic": 0.18}, "contact_angle_degrees": 0, "metal_surface_energy_J_per_m2": 1.95, "ceramic_surface_energy_mean_of_both_faces_J_per_m2": 2.33, "first_layer_above_highest_ceramic_atom_angstrom": 1.83, "first_layer_to_nearest_ceramic_atom": {"Cu–Al": {"least_angstrom": 2.38, "mean_angstrom": 2.46, "film_atoms": 6, "film_atoms_near_the_least": 6, "near_means_within_angstrom": 0.35}, "Cu–Ti": {"least_angstrom": 4.24, "mean_angstrom": 4.37, "film_atoms": 6, "film_atoms_near_the_least": 6, "near_means_within_angstrom": 0.35}, "Cu–C": {"least_angstrom": 5.39, "mean_angstrom": 5.53, "film_atoms": 6, "film_atoms_near_the_least": 6, "near_means_within_angstrom": 0.35}, "Pd–Al": {"least_angstrom": 2.37, "mean_angstrom": 2.43, "film_atoms": 6, "film_atoms_near_the_least": 6, "near_means_within_angstrom": 0.35}, "Pd–Ti": {"least_angstrom": 4.03, "mean_angstrom": 4.23, "film_atoms": 6, "film_atoms_near_the_least": 6, "near_means_within_angstrom": 0.35}, "Pd–C": {"least_angstrom": 5.24, "mean_angstrom": 5.43, "film_atoms": 6, "film_atoms_near_the_least": 5, "near_means_within_angstrom": 0.35}}, "in_the_top_angstrom_of_a_cell_of_the_bare_face": "1 Al", "area_angstrom2": 80.5, "film_principal_strains": [0.0493, 0.0281], "angle_as_laid_between_film_shortest_in_plane_bond_and_face_shortest_repeat_degrees": 19.1, "k_mesh": [5, 2, 1], "crystals": ["Ti₂AlC is indexed in P63/mmc, with a = 3.049 Å, c = 13.687 Å, as DFT relaxed it. It started from the Materials Project's entry mp-12990, which PET-MAD relaxed first.", "CuPd is indexed in Pm-3m, with a = 2.966 Å, as DFT relaxed it. It started from the Crystallography Open Database's entry 9008813, which PET-MAD relaxed first."], "structure_relaxed_by_PET_MAD": {"cell_angstrom": [[4.574, -2.641, 0.0], [7.624, 13.204, 0.0], [0.0, 0.0, 30.612]], "elements": ["Al", "Al", "Al", "Al", "Al", "Al", "Al", "Al", "Al", "Al", "Ti", "Ti", "Ti", "Ti", "Ti", "Ti", "Ti", "Ti", "Ti", "Ti", "C", "C", "C", "C", "C", "C", "C", "C", "C", "C", "Ti", "Ti", "Ti", "Ti", "Ti", "Ti", "Ti", "Ti", "Ti", "Ti", "Al", "Al", "Al", "Al", "Al", "Al", "Al", "Al", "Al", "Al", "Ti", "Ti", "Ti", "Ti", "Ti", "Ti", "Ti", "Ti", "Ti", "Ti", "C", "C", "C", "C", "C", "C", "C", "C", "C", "C", "Ti", "Ti", "Ti", "Ti", "Ti", "Ti", "Ti", "Ti", "Ti", "Ti", "Pd", "Pd", "Pd", "Pd", "Pd", "Pd", "Cu", "Cu", "Cu", "Cu", "Cu", "Cu", "Pd", "Pd", "Pd", "Pd", "Pd", "Pd", "Cu", "Cu", "Cu", "Cu", "Cu", "Cu", "Pd", "Pd", "Pd", "Pd", "Pd", "Pd", "Cu", "Cu", "Cu", "Cu", "Cu", "Cu", "Pd", "Pd", "Pd", "Pd", "Pd", "Pd", "Cu", "Cu", "Cu", "Cu", "Cu", "Cu"], "positions_angstrom": [[7.908, 6.21, 17.025], [6.268, 8.81, 16.907], [6.061, 4.22, 16.918], [4.076, 6.048, 16.839], [4.618, 0.685, 16.927], [3.411, 3.181, 17.003], [2.811, -1.788, 16.879], [1.621, 0.949, 16.963], [9.131, 8.686, 16.873], [7.55, 11.817, 16.946], [9.167, 7.028, 14.622], [7.63, 9.701, 14.64], [7.61, 4.43, 14.591], [6.088, 7.001, 14.684], [6.117, 1.791, 14.697], [4.549, 4.405, 14.602], [4.569, -0.909, 14.641], [3.068, 1.735, 14.637], [10.65, 9.686, 14.615], [1.509, -0.863, 14.613], [10.673, 7.918, 13.477], [9.139, 10.569, 13.47], [9.163, 5.274, 13.485], [7.616, 7.916, 13.509], [7.607, 2.644, 13.478], [6.084, 5.289, 13.463], [6.103, 0.009, 13.523], [4.585, 2.627, 13.498], [4.565, -2.641, 13.466], [3.055, -0.006, 13.482], [7.622, 6.167, 12.337], [6.105, 8.791, 12.341], [6.09, 3.516, 12.332], [4.567, 6.163, 12.326], [4.587, 0.875, 12.35], [3.043, 3.512, 12.348], [3.044, -1.759, 12.324], [1.527, 0.891, 12.338], [9.137, 8.796, 12.334], [7.616, 11.443, 12.324], [9.148, 7.042, 10.059], [7.624, 9.683, 10.059], [7.624, 4.401, 10.059], [6.099, 7.042, 10.059], [6.099, 1.761, 10.059], [4.574, 4.401, 10.059], [4.574, -0.88, 10.059], [3.049, 1.761, 10.059], [10.673, 9.683, 10.059], [1.525, -0.88, 10.059], [7.623, 6.161, 7.792], [6.098, 8.802, 7.792], [6.098, 3.52, 7.792], [4.574, 6.161, 7.792], [4.574, 0.88, 7.792], [3.049, 3.52, 7.792], [10.672, 11.443, 7.792], [1.524, 0.88, 7.792], [9.148, 8.802, 7.792], [7.623, 11.443, 7.792], [10.672, 7.922, 6.618], [9.148, 10.563, 6.618], [9.148, 5.281, 6.618], [7.623, 7.922, 6.618], [7.623, 2.641, 6.618], [6.098, 5.281, 6.618], [6.098, -0.0, 6.618], [4.574, 2.641, 6.618], [12.197, 10.563, 6.618], [3.049, -0.0, 6.618], [9.148, 7.042, 5.5], [7.623, 9.683, 5.5], [7.623, 4.401, 5.5], [6.098, 7.042, 5.5], [6.098, 1.761, 5.5], [4.574, 4.401, 5.5], [4.574, -0.88, 5.5], [3.049, 1.761, 5.5], [10.672, 9.683, 5.5], [9.148, 12.324, 5.5], [13.85, 9.835, 18.829], [22.398, 20.188, 18.768], [13.811, 13.344, 18.797], [17.994, 16.866, 18.575], [17.716, 13.388, 18.801], [17.31, 19.742, 18.948], [15.74, 11.67, 19.021], [16.491, 8.959, 18.853], [15.829, 15.195, 18.93], [19.87, 18.618, 18.904], [19.963, 15.122, 18.924], [19.795, 21.05, 18.916], [15.921, 10.165, 21.016], [11.795, 9.784, 20.948], [15.7, 13.407, 20.938], [19.777, 16.868, 20.916], [15.325, 16.393, 21.042], [19.392, 19.879, 21.056], [13.72, 11.611, 20.887], [13.967, 8.332, 20.946], [17.89, 11.966, 20.998], [17.413, 18.058, 20.931], [17.708, 15.187, 20.825], [21.782, 18.722, 20.944], [13.777, 10.007, 23.015], [21.654, 20.13, 23.015], [13.522, 13.088, 23.015], [17.588, 16.609, 23.015], [17.842, 13.528, 23.015], [17.334, 19.69, 23.015], [15.81, 11.767, 23.015], [16.064, 8.686, 23.015], [15.555, 14.848, 23.015], [19.621, 18.37, 23.015], [19.875, 15.289, 23.015], [19.367, 21.451, 23.015], [15.937, 10.227, 25.112], [11.617, 9.787, 25.112], [15.682, 13.308, 25.112], [19.748, 16.829, 25.112], [15.428, 16.389, 25.112], [19.494, 19.91, 25.112], [13.65, 11.547, 25.112], [13.904, 8.466, 25.112], [17.97, 11.988, 25.112], [17.461, 18.15, 25.112], [17.716, 15.068, 25.112], [21.781, 18.59, 25.112]]}, "structure_relaxed_by_DFT": {"cell_angstrom": [[4.574, -2.641, 0.0], [7.624, 13.204, 0.0], [0.0, 0.0, 30.612]], "elements": ["Al", "Al", "Al", "Al", "Al", "Al", "Al", "Al", "Al", "Al", "Ti", "Ti", "Ti", "Ti", "Ti", "Ti", "Ti", "Ti", "Ti", "Ti", "C", "C", "C", "C", "C", "C", "C", "C", "C", "C", "Ti", "Ti", "Ti", "Ti", "Ti", "Ti", "Ti", "Ti", "Ti", "Ti", "Al", "Al", "Al", "Al", "Al", "Al", "Al", "Al", "Al", "Al", "Ti", "Ti", "Ti", "Ti", "Ti", "Ti", "Ti", "Ti", "Ti", "Ti", "C", "C", "C", "C", "C", "C", "C", "C", "C", "C", "Ti", "Ti", "Ti", "Ti", "Ti", "Ti", "Ti", "Ti", "Ti", "Ti", "Pd", "Pd", "Pd", "Pd", "Pd", "Pd", "Cu", "Cu", "Cu", "Cu", "Cu", "Cu", "Pd", "Pd", "Pd", "Pd", "Pd", "Pd", "Cu", "Cu", "Cu", "Cu", "Cu", "Cu", "Pd", "Pd", "Pd", "Pd", "Pd", "Pd", "Cu", "Cu", "Cu", "Cu", "Cu", "Cu", "Pd", "Pd", "Pd", "Pd", "Pd", "Pd", "Cu", "Cu", "Cu", "Cu", "Cu", "Cu"], "positions_angstrom": [[7.876, 6.227, 16.999], [6.256, 8.786, 16.884], [6.11, 4.182, 16.901], [4.18, 6.09, 16.821], [4.57, 0.6, 16.898], [3.467, 3.142, 17.008], [2.798, -1.827, 16.862], [1.626, 0.964, 16.937], [9.12, 8.686, 16.87], [7.569, 11.817, 16.922], [9.167, 7.02, 14.627], [7.634, 9.696, 14.642], [7.618, 4.421, 14.599], [6.097, 6.999, 14.672], [6.116, 1.768, 14.706], [4.561, 4.393, 14.611], [4.567, -0.933, 14.635], [3.066, 1.724, 14.638], [10.655, 9.671, 14.611], [1.517, -0.873, 14.609], [10.675, 7.91, 13.475], [9.143, 10.561, 13.465], [9.164, 5.267, 13.478], [7.622, 7.911, 13.507], [7.611, 2.633, 13.487], [6.09, 5.276, 13.461], [6.105, -0.003, 13.524], [4.59, 2.618, 13.504], [4.566, -2.656, 13.457], [3.058, -0.015, 13.475], [7.626, 6.163, 12.338], [6.109, 8.784, 12.345], [6.094, 3.504, 12.34], [4.572, 6.156, 12.332], [4.594, 0.868, 12.356], [3.044, 3.506, 12.358], [3.046, -1.766, 12.324], [1.53, 0.884, 12.338], [9.14, 8.791, 12.337], [7.62, 11.434, 12.326], [9.148, 7.042, 10.059], [7.624, 9.683, 10.059], [7.624, 4.401, 10.059], [6.099, 7.042, 10.059], [6.099, 1.761, 10.059], [4.574, 4.401, 10.059], [4.574, -0.88, 10.059], [3.049, 1.761, 10.059], [10.673, 9.683, 10.059], [1.525, -0.88, 10.059], [7.623, 6.161, 7.792], [6.098, 8.802, 7.792], [6.098, 3.52, 7.792], [4.574, 6.161, 7.792], [4.574, 0.88, 7.792], [3.049, 3.52, 7.792], [10.672, 11.443, 7.792], [1.524, 0.88, 7.792], [9.148, 8.802, 7.792], [7.623, 11.443, 7.792], [10.672, 7.922, 6.618], [9.148, 10.563, 6.618], [9.148, 5.281, 6.618], [7.623, 7.922, 6.618], [7.623, 2.641, 6.618], [6.098, 5.281, 6.618], [6.098, -0.0, 6.618], [4.574, 2.641, 6.618], [12.197, 10.563, 6.618], [3.049, -0.0, 6.618], [9.148, 7.042, 5.5], [7.623, 9.683, 5.5], [7.623, 4.401, 5.5], [6.098, 7.042, 5.5], [6.098, 1.761, 5.5], [4.574, 4.401, 5.5], [4.574, -0.88, 5.5], [3.049, 1.761, 5.5], [10.672, 9.683, 5.5], [9.148, 12.324, 5.5], [13.89, 9.856, 18.808], [22.464, 20.155, 18.74], [13.796, 13.408, 18.759], [18.0, 16.807, 18.624], [17.736, 13.453, 18.828], [17.3, 19.763, 18.911], [15.746, 11.735, 18.976], [16.507, 8.974, 18.814], [15.801, 15.218, 18.896], [19.833, 18.604, 18.895], [20.013, 15.129, 18.897], [19.888, 21.015, 18.866], [15.919, 10.196, 20.948], [11.84, 9.796, 20.88], [15.686, 13.436, 20.886], [19.772, 16.869, 20.875], [15.324, 16.424, 20.99], [19.368, 19.917, 20.997], [13.72, 11.643, 20.815], [13.998, 8.329, 20.877], [17.885, 11.999, 20.955], [17.417, 18.092, 20.874], [17.693, 15.203, 20.81], [21.752, 18.75, 20.886], [13.764, 10.032, 22.937], [21.642, 20.155, 22.937], [13.51, 13.113, 22.937], [17.576, 16.634, 22.937], [17.83, 13.553, 22.937], [17.322, 19.715, 22.937], [15.797, 11.792, 22.937], [16.051, 8.712, 22.937], [15.543, 14.874, 22.937], [19.609, 18.395, 22.937], [19.863, 15.314, 22.937], [19.355, 21.476, 22.937], [15.924, 10.252, 25.034], [11.604, 9.812, 25.034], [15.67, 13.333, 25.034], [19.736, 16.854, 25.034], [15.416, 16.414, 25.034], [19.482, 19.935, 25.034], [13.637, 11.572, 25.034], [13.891, 8.491, 25.034], [17.957, 12.013, 25.034], [17.449, 18.175, 25.034], [17.703, 15.094, 25.034], [21.769, 18.615, 25.034]]}, "work_of_adhesion_is_capped": "The calculated work to part is larger than the metal's own work of cohesion, so the work of adhesion is the latter. The work to part is the interface's, and a margin of under about 0.1 J/m² doesn't settle which would break first.", "notes_on_the_results": {"warnings": ["By PET-MAD's energies of known phases, these two would react, by 0.19 eV an atom. This is their contact before any new phase has grown."]}, "run_times": ["search of a film's placings with PET-MAD (128 atoms): 100 s on 16 vCPUs (AMD EPYC).", "r²SCAN+rVV10 relaxation of a slab, 5 runs (48 to 128 atoms): 119 to 947 s each on 16 vCPUs (Intel Xeon)."]}